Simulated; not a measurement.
{"formula": "K2MgBeP2", "space_group": "Ibam", "property": "spin–orbit splittings at the band edges", "method": {"name": "r²SCAN with spin–orbit coupling", "program": "dft", "known_error": "In our tests on 11 semiconductors with no atom heavier than tellurium, r²SCAN's split-off energies were typically 5% under the measured ones (in Carrier and Wei, arXiv:cond-mat/0403409), while its gaps are usually too narrow, and its spin splittings have had only one test against measurement (Sakano et al., arXiv:1205.3005)."}, "notes": ["The bands, and so the gap, were made self-consistent with spin–orbit coupling, with no atom moved.", "The crystal has an inversion, which with time reversal keeps every level twofold, so no band's spins are split.", "Coordinates of k are in the reciprocal axes of the conventional cell.", "The remaining notes are on the crystal's structure and ground state.", "The gap in r²SCAN+rVV10 is typically 20 to 30% too narrow, by our tests."], "structure": {"cell": {"a": 5.93, "b": 14.854, "c": 5.943}, "sites": [["K", "8j", 0.2497, 0.1773, 0], ["Mg", "4a", 0, 0, 0.25], ["Be", "4b", 0.5, 0, 0.25], ["P", "8j", 0.2194, 0.4143, 0]], "relaxed_in": "r²SCAN+rVV10", "starting_structure": "a calculated one from the Alexandria database"}, "values": {"r²SCAN_gap_without_the_coupling_eV": 2.04, "r²SCAN_gap_with_the_coupling_eV": 2.03, "valence_top_at": "zone-boundary point k = (0, 1, 0)", "conduction_bottom_at": "Γ", "valence_spin_splitting_meV": 0, "valence_spin_splitting_coefficient_α_eV_Å": 0, "conduction_spin_splitting_meV": 0, "conduction_spin_splitting_coefficient_α_eV_Å": 0}, "ground_state": {"method": "r²SCAN+rVV10", "program": "dft", "energy_above_hull_meV_per_atom": 78, "magnetic_order": "none"}, "notes_on_the_results": {"notes": ["Without the coupling, neither edge is a threefold level that lies clear of the other bands, so no split-off energy is given."]}, "run_times": {"this_property": ["r²SCAN single point, 2 runs (12 atoms): 8 s (32 k-points) and 10 s (147 k-points) on 4 vCPUs (Intel Xeon).", "r²SCAN single point with band energies, 4 runs (12 atoms, 32 k-points): from 5 s (bands at 7 k-points) to 14 s (bands at 61 k-points) on 4 vCPUs (Intel Xeon), summing to 33 s.", "r²SCAN+SOC single point with band energies (12 atoms, 32 k-points, with a search for the band edges over many further k-points): 44 s on 16 vCPUs (Intel Xeon).", "Together these used 15 vCPU-minutes."]}}